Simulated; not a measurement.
{"formula": "Sr3Ti2MoO9", "space_group": "C2/m", "property": "band gap and magnetic moments under pressure", "method": {"name": "r²SCAN+U (U = 1.4 eV on Ti and 2.7 eV on Mo), from cells of slightly less and more volume with the shape and atoms relaxed, at 0 K", "program": "dft", "known_error": "In our tests of r²SCAN on nine mostly stiff crystals without moments, the gap's dE/d ln V was on average 1.0 eV from the measured one and its dE/dP 7 meV per GPa, though a soft crystal's error per GPa can be many times that, and those tests say nothing of a magnet's slopes."}, "notes": ["The remaining notes are on the crystal's structure and ground state.", "The gap in r²SCAN+U may be too narrow, but a U on Mo or W can also open a gap in a crystal that is really a metal.", "r²SCAN+U can choose the wrong magnetic order, or give one to a crystal that really has none.", "With a U, an order of the d orbitals can distort a crystal far more than it really does."], "values": {"gap_slope_with_pressure_meV_per_GPa": -11.6, "gap_slope_with_log_volume_eV": 2.15, "least_direct_gap_slope_with_log_volume_eV": 1.8, "log_moment_slope_with_log_volume": 0.43, "hydrostatic_bulk_modulus_GPa": 185}, "structure": {"cell": {"a": 9.687, "b": 5.559, "c": 6.848, "beta": 90.68}, "sites": [["Sr", "2a", 0, 0, 0], ["Sr", "4i", 0.3334, 0, 0.6704], ["Ti", "4i", 0.3325, 0, 0.164], ["Mo", "2c", 0, 0, 0.5], ["O", "2b", 0, 0.5, 0], ["O", "4e", 0.25, 0.25, 0], ["O", "4i", 0.1739, 0, 0.3296], ["O", "8j", 0.0809, 0.2522, 0.6713]], "relaxed_in": "r²SCAN+U (U = 1.4 eV on Ti and 2.7 eV on Mo)", "starting_structure": "a calculated one from the Alexandria database"}, "ground_state": {"method": "r²SCAN+U", "program": "dft", "energy_above_hull_meV_per_atom": 7, "band_gap_eV": 0.56, "magnetic_order": "antiferromagnetic"}, "notes_on_the_results": {"notes": ["With 2% less and more volume (steps of 0.02 in ln V), and the shape and atoms relaxed, in the same magnetic order, the pressure changes by +3.85 and −3.53 GPa, which is a bulk modulus of 185 GPa. Each 1% of volume changes a by 0.35%, b by 0.33% and c by 0.32%, and the angles too.", "The r²SCAN+U gap changes by −44 meV when squeezed and by +42 meV when stretched, so dE/d ln V is 2.15 eV and dE/dP is −11.6 meV per GPa.", "The least direct gap changes by −36 meV when squeezed and by +36 meV when stretched, so its dE/d ln V is 1.80 eV and its dE/dP is −9.8 meV per GPa.", "The integral of the spin density's size, which is 0.13 μB per atom, changes by −0.86% when squeezed and by +0.85% when stretched, so d ln m/d ln V is 0.43.", "The remaining notes are on the crystal's structure and ground state.", "The crystal's relaxation began in space group P-3m1 with 15 atoms in the primitive cell, and didn't keep that symmetry."]}, "run_times": {"this_property": ["r²SCAN+U relaxation in a fixed cell, 9 runs (30 atoms, 120 k-points, spin-polarised): from 55 s (1 step) to 2.4 min (6 steps) on 16 vCPUs (AMD EPYC), summing to 17 min.", "r²SCAN+U single point with band energies, 3 runs (30 atoms, 120 k-points, spin-polarised): from 53 s (bands at 36 k-points) to 68 s (bands at 73 k-points) on 16 vCPUs (AMD EPYC), summing to 3.0 min.", "Together these used 5.4 vCPU-hours."]}}